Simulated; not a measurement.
{"formula": "KCaGeBr5", "space_group": "C2/c", "property": "relaxed structure and formation energy", "method": {"name": "r²SCAN+rVV10", "program": "dft"}, "notes": ["A learned potential took the relaxation's first steps, and DFT finished it. No distortion of lower symmetry was looked for, except any that an order of spins or orbitals brings, so the crystal may be unstable against one.", "The hull is built from a list of measured and predicted phases of these elements, in the same method. Most of those were relaxed by a learned potential and then loosely by DFT, which in a few left the potential's cell as it was.", "A label such as Br1 counts that element's sites, in the structure's order.", "The formation energy is relative to bcc K, fcc Ca, diamond Ge and solid Br₂.", "Our list of phases has no other structure of this formula, so none was compared.", "The gap of a halide in r²SCAN+rVV10 is typically 25 to 35% too narrow, by our tests."], "values": {"formation_energy_eV_per_atom": -1.533, "energy_above_hull_meV_per_atom": 57, "cohesive_energy_eV_per_atom": 3.36, "band_gap_eV": 3.45, "gap_is_direct": false, "least_direct_gap_eV": 3.52, "density_g_per_cm3": 3.36, "volume_Å3_per_atom": 34.02, "magnetic_order": "none", "dimensions_of_bonding": 3, "is_polar": false, "nearest_neighbours_Å": {"Ge–Br": 2.55, "Ca–Br": 2.85, "K–Br": 3.26}, "neighbours": {"K": "7 Br at 3.26 to 3.43 Å", "Ca": "6 Br (2 at 2.85, 2 at 2.88 and 2 at 2.96 Å) [CaBr₆ octahedron, angles 78 to 102°]", "Ge": "4 Br (2 at 2.55 and 2 at 2.79 Å) [GeBr₄, with angles of 91, 93, 97 and 169°]", "Br1": "2 Ca at 2.85 Å (159° apart) and 1 K at 3.26 Å", "Br2": "1 Ge at 2.55 Å, 1 Ca at 2.96 Å and 1 K at 3.37 Å", "Br3": "1 Ge at 2.79 Å, 1 Ca at 2.88 Å and 2 K at 3.32 and 3.43 Å"}, "lowest_mixture_of_other_formulas": [{"formula": "KCaBr3", "space_group": "Cmcm", "share_of_atoms": 0.625, "formation_energy_eV_per_atom": -2.205, "structure_is_from": "the Materials Project"}, {"formula": "GeBr2", "space_group": "P2_1/c", "share_of_atoms": 0.375, "formation_energy_eV_per_atom": -0.563, "structure_is_from": "the Materials Project"}], "energy_above_that_mixture_meV_per_atom": 57}, "structure": {"cell": {"a": 10.219, "b": 11.268, "c": 10.352, "beta": 114.05}, "sites": [["K", "4e", 0, 0.0852, 0.25], ["Ca", "4c", 0.25, 0.25, 0], ["Ge", "4e", 0, 0.4915, 0.25], ["Br", "4e", 0, 0.7956, 0.25], ["Br", "8f", 0.0201, 0.3352, 0.0806], ["Br", "8f", 0.2072, 0.0148, 0.0846]], "relaxed_in": "r²SCAN+rVV10", "before_relaxation": {"source": "a calculated one from the Alexandria database", "space_group": "C2/c", "cell": {"a": 10.407, "b": 11.551, "c": 10.807, "beta": 114.6}, "sites": [["K", "4e", 0, 0.0759, 0.25], ["Ca", "4c", 0.25, 0.25, 0], ["Ge", "4e", 0, 0.4842, 0.25], ["Br", "4e", 0, 0.7837, 0.25], ["Br", "8f", 0.0293, 0.3296, 0.0908], ["Br", "8f", 0.2104, 0.0182, 0.0797]]}}, "notes_on_the_results": {"notes": ["Through its 6 Br, Ca shares corners with 2 Ca (Ca–Br–Ca 159°) and 4 Ge. Through its 4 Br, Ge shares corners with 4 Ca. That count leaves out K.", "No moments survive from a start with parallel spins.", "The band gap is indirect, from a point near k = (0.33, 0.06, −0.58) to the zone-boundary point k = (0.5, 0.5, −0.5). At their nearest, the two edges' k-points lie 0.29 Å⁻¹ apart. The least direct gap lies at a point near k = (0.31, 0.31, −0.51). Here k is in the reciprocal axes of the conventional cell."], "on_the_method": {"known_error": "On compounds with a large volume per atom in our tests, it missed measured formation enthalpies by 0.06 eV per atom and volumes by 1.7% on average. Its competing phases and elements may have used any of our builds. Put on one zero, their energies agreed within 0.13 meV per atom in nine of ten, but about one magnetic run in fifty ended in another state."}}, "run_times": {"relaxation_and_ground_state": ["The learned potential PET-MAD, first guess at the structure, which DFT may not use (16 atoms): 10 s on 4 vCPUs (Intel Xeon).", "r²SCAN+rVV10 single point, 2 runs (16 atoms): 7 s (18 k-points, spin-polarised) and 19 s (96 k-points) on 16 vCPUs.", "r²SCAN+rVV10 relaxation (16 atoms, 18 k-points, 8 steps): 24 s on 16 vCPUs (Intel Xeon).", "r²SCAN+rVV10 single point with band energies, 3 runs (16 atoms, 18 k-points): from 11 s (bands at 50 k-points) to 27 s (bands at 74 k-points) on 16 vCPUs (Intel Xeon), summing to 54 s.", "Together these used 28 vCPU-minutes."]}}